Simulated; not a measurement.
{"step": "CH3OH* → CH2OH* + H*", "face": "RuAl(110)", "about": "Part of a network of reactions for the thermal atomic layer deposition of RuAl on itself. The slab was cut from the crystal at rev-vdW-DF2's lattice (a = 2.993 Å), and is 6.3 Å thick, with its lowest 50% of atoms held and Al and Ru outermost. In rev-vdW-DF2 its surface energy is 42% above that of the lowest face that was tried, (100), at chemical potentials midway between those of the film's equilibria with its two neighbouring solids. In rev-vdW-DF2's tests of this slab with Cl, CO and an adatom, a finer k-mesh than the energies' moved an energy of adsorption by up to 0.007 eV (0.4%), a wider cell (where the site was the same) by 0.01 eV (0.6%), and more held layers by 0.05 eV (2.7%), where the percentages are of those energies' mean size. The clean slab has no moment in rev-vdW-DF2, but r²SCAN+rVV10 has a magnetic state that is 1 meV an atom lower, which isn't used.", "method": "Plane-wave PAW DFT in our DFT code. rev-vdW-DF2 made the structures and vibrations, from starts that learned potentials proposed, and r²SCAN+rVV10, optB88-vdW and RPBE are single points on those structures. optB88-vdW is close kin to rev-vdW-DF2, so their agreement shows little, and RPBE has no dispersion, so it binds large fragments too weakly. A star marks what is adsorbed. Each fragment is alone in its cell on a clean face, where a film that grows is crowded and rough. Energies are electronic, with no zero-point energy unless they say so. The slab is Al32Ru32, with its lowest 32 atoms held, in a cell of 1.01 nm² by 22.5 Å, with a dipole correction. Its k-mesh is 2×2 shifted for structures and 3×3 for energies, which are extrapolated from a Gaussian smearing of 0.2 eV. Each energy had a search for lower electronic states. rev-vdW-DF2's also tested for a magnet, and the other methods have spin only where it found one. Wavenumbers are with the slab held still, so by the reduced mass the stretch of a bond to one of its atoms is too low, by up to about half where that atom is much the lighter. Reactants and products are each at their lowest found, and apart, from runs that aren't among those timed here. Free molecules and solids were relaxed in rev-vdW-DF2 too, in cells and meshes of their own, and each method has one cutoff for them and the slab. Atoms count as bonded within 1.22 times the sum of their covalent radii plus 0.1 Å, and hollows of different stacking aren't told apart.", "search": "The learned potential PET-MAD began 18 scans and 40 guesses with the bonds half made, and refined the lowest, which it also tried at 24 other places. Another learned potential climbed from 32 copies of the lowest tops. DFT tried 3 of the lowest paths, and a lower one may exist. Moves between sites and conformers are taken to be faster than the step. One calculator jumped between all these structures, which is the likely cause of any warning on its trajectory's energy.", "known_errors": ["Against 15 barriers of small molecules on Ru, Rh, Ir and NiAl, derived from measurements (three are those of functionals that match molecular beams, one of them RPBE), the mean absolute error was 0.41 eV (46% of the mean size) in rev-vdW-DF2, 0.50 (55%) in r²SCAN+rVV10, 0.35 (39%) in optB88-vdW and 0.16 (18%) in RPBE. On average rev-vdW-DF2 put the 7 from the gas 0.56 eV (77%) too low, the 5 splittings on the surface 0.29 eV (31%) too low and the 3 recombinations 0.28 eV (22%) too high. In rev-vdW-DF2, 29 differences between them of over 0.2 eV (0.87 on average) were 58% off, and 86% had the right sign. So rev-vdW-DF2 missed our pass mark (0.2 eV and 25%, with differences under 50% off and 85% right in sign). RPBE met it. Trends between faces are barely tested. No measured case had a halogen, a precursor or a large ligand, or was on Mo or a silicide.", "A random 162 steps were searched again on PET-MAD alone, about three times as hard and from another seed. In rev-vdW-DF2 its top was over 0.1 eV lower (about 14% of a typical barrier) in 24, and that much higher in 11. Only 10 of the lower ones were converged saddles that lead to the products, and those were at most 0.5 eV lower.", "As a test of the program alone, VASP made r²SCAN+rVV10 single points on the same structures for 1099 steps of smaller fragments without spin. Its barriers differed from our DFT code's by a mean 0.004 eV (0.6% of their mean size), and by at most 0.03."], "outcome": "The top is a saddle that was converged on DFT's forces, with a negative curvature along its mode. DFT relaxations from its two sides gave the structures before and after it. Those could stop at 0.05 eV/Å, so either may be a shelf and no true minimum.", "top_above_the_reactants_eV": {"rev-vdW-DF2": 0.65, "r²SCAN+rVV10": 0.62, "optB88-vdW": 0.76, "RPBE": 0.85, "range": "0.23 eV, 32% of their mean size (0.14 eV without RPBE)"}, "top_above_the_free_molecule_eV": {"rev-vdW-DF2": -0.04, "r²SCAN+rVV10": -0.2, "optB88-vdW": 0.04, "RPBE": 0.69, "range": "0.89 eV, 367% of their mean size (0.24 eV without RPBE)", "signs": "differ"}, "reaction_energy_eV": {"rev-vdW-DF2": -0.24, "r²SCAN+rVV10": -0.38, "optB88-vdW": -0.08, "RPBE": 0.1, "range": "0.48 eV, 240% of their mean size (0.30 eV without RPBE)", "signs": "differ, but only by RPBE's"}, "rates": {"about": "By transition-state theory, at kT/h over the highest in free energy of the top and the two sides, with no tunnelling, diffusion or count of equivalent paths. Where two fragments meet, a constant is per site, and is to be multiplied by both coverages. The adsorbate's atoms vibrate harmonically on a rigid slab, with imaginary modes and those under 50 cm⁻¹ raised to that, which understates the entropy of what is loosely bound.", "°C": [200, 300, 400], "forward": {"rev-vdW-DF2_zero_point_change_to_the_top_eV": -0.16, "rev-vdW-DF2_prefactor_over_the_top_at_300_°C_per_s": "7.9e+11", "log10_rate_constant_per_s": {"rev-vdW-DF2": [6.6, 7.5, 8.2], "r²SCAN+rVV10": [6.9, 7.8, 8.4], "optB88-vdW": [5.5, 6.6, 7.4], "RPBE": [4.4, 5.8, 6.7], "range": [2.5, 2.0, 1.7], "range_without_RPBE": [1.4, 1.2, 1.0]}}, "backward": {"rev-vdW-DF2_zero_point_change_to_the_top_eV": 0.06, "rev-vdW-DF2_prefactor_over_the_top_at_300_°C_per_s": "2.6e+13", "log10_rate_constant_per_s": {"rev-vdW-DF2": [3.2, 5.0, 6.3], "r²SCAN+rVV10": [2.0, 4.0, 5.5], "optB88-vdW": [3.8, 5.5, 6.7], "RPBE": [4.7, 6.3, 7.4], "range": [2.7, 2.3, 1.9], "range_without_RPBE": [1.8, 1.5, 1.2]}}, "from_the_gas": {"about": "Of an ideal gas that is trapped at every collision, and then either leaves or takes this step, on 15 sites a nm².", "collisions_per_site_and_s_at_10_Pa": [14000.0, 13000.0, 12000.0], "log10_chance_per_collision": {"rev-vdW-DF2": [-2.8, -2.9, -2.9], "r²SCAN+rVV10": [-1.2, -1.6, -1.8], "optB88-vdW": [-3.6, -3.6, -3.6], "RPBE": [-10.6, -9.4, -8.5], "range": [9.4, 7.8, 6.7], "range_without_RPBE": [2.4, 2.0, 1.8]}}}, "in_rev-vdW-DF2": {"apart": {"CH3OH*": "O to 1 Ru", "CH2OH*": "C to 1 Al and 2 Ru; H to 1 Ru; O to 1 Al", "H*": "H to 2 Ru"}, "along_the_path": {"before": {"eV_against_the_top_on_the_structures_mesh": -0.66, "parting_C1–H3_Å": 1.1, "bonded": "O to 1 Ru"}, "top": {"eV_against_the_top_on_the_structures_mesh": 0.0, "parting_C1–H3_Å": 1.47, "bonded": "C to 1 Ru; H to 1 Ru; O to 1 Ru"}, "after": {"eV_against_the_top_on_the_structures_mesh": -0.89, "parting_C1–H3_Å": 2.63, "bonded": "C to 1 Ru; H to 2 Ru; O to 1 Ru"}}, "at_the_top": {"bonds_to_the_slab_Å": {"C1–Ru(s)": [2.28], "H3–Ru(s)": [1.66], "O5–Ru(s)": [2.28]}, "own_bonds_Å": {"C1–H2": 1.1, "C1–H4": 1.09, "C1–O5": 1.46, "O5–H6": 0.98}, "bader_charge_e": -0.17, "bader_charges_e": {"C1": 0.28, "H2": 0.03, "H3": -0.06, "H4": 0.06, "O5": -1.04, "H6": 0.56}, "work_function_eV": {"clean": 4.91, "with_it": 4.24}, "d_band_centre_of_the_bonded_atoms_when_clean_eV": -0.83, "largest_move_of_a_slab_atom_Å": 0.18, "wavenumbers_cm-1": "841i 91 161 167 268 306 408 514 740 871 1088 1211 1291 1404 1924 2940 3039 3611", "structure_Å": "C1 0.00 0.00 2.30; H2 0.71 -0.12 3.13; H3 1.22 0.30 1.52; H4 -0.67 0.82 2.55; O5 -0.80 -1.22 2.23; H6 -0.30 -1.96 2.62; Ru(s) 0.36 0.63 0.13; Ru(s) -1.28 -1.73 0.06"}}, "notes": ["No barrier was sought between the gas and its adsorbed state."], "run_times": ["a search for a fragment's poses with the learned potential PET-MAD (70 atoms): 190 s on 16 vCPUs (Intel Xeon).", "a search for a step's saddles with the learned potential PET-MAD (70 atoms): 674 s on 16 vCPUs (AMD EPYC).", "rev-vdW-DF2 search for a saddle and its ends in our DFT code, with the learned potential PET-MAD choosing the steps (70 atoms): 535 s on 16 vCPUs (AMD EPYC).", "rev-vdW-DF2 relaxation of a slab in our DFT code (64 atoms): 22 s on 16 vCPUs (AMD EPYC).", "rev-vdW-DF2 single point on a slab in our DFT code, with a search for lower electronic states, 3 runs (64 to 70 atoms): 40 to 566 s each on 16 vCPUs (Intel Xeon).", "r²SCAN+rVV10 single point on a slab in our DFT code, with a search for lower electronic states, 2 runs (64 to 70 atoms): 60 to 229 s each on 16 vCPUs (AMD EPYC, Intel Xeon).", "optB88-vdW single point on a slab in our DFT code, with a search for lower electronic states, 2 runs (64 to 70 atoms): 47 to 61 s each on 16 vCPUs (AMD EPYC, Intel Xeon).", "RPBE single point on a slab in our DFT code, with a search for lower electronic states, 2 runs (64 to 70 atoms): 22 to 24 s each on 16 vCPUs (AMD EPYC, Intel Xeon).", "searches for saddles and their ends with a learned potential, and not DFT (70 atoms): 22 s on one shared H100.", "rev-vdW-DF2 force constants of an adsorbate by finite differences in our DFT code (70 atoms): 541 s on 16 vCPUs (Intel Xeon)."]}